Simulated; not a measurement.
{"formula": "HfS2", "space_group": "P-3m1", "property": "a dopant's or impurity's charge states, levels and formation energy", "of": {"defect": "Sb on S's site"}, "series": ["Guests on S's site in HfS2 (P-3m1)", "Sb on S's site in different crystals"], "results": {"r²SCAN+rVV10": {"method": {"name": "r²SCAN+rVV10 supercell at one k-point, searched from several starting structures in PBEsol, corrected for its size, and set against HSE06's band edges, with the energies of the states that are stable or nearly so from a larger supercell of 108 atoms at four k-points", "program": "VASP 6.6.1 for the supercells and the alignment of the band edges, and our DFT code for the host's permittivities, gap in HSE06 and competing phases, with our own scripts for the search, the relaxations and the size correction", "known_error": "As it's run here, 23 levels of single acceptors were 0.20 eV from measured ones on average, or 48% of their mean depth, and mostly too deep. It gave no value for 1 more, which may be the harder ones. The tests of the method as it's run here weren't blind: the calculation, and our rules for which values count, were refined after results on those cases had been seen, though nothing was fitted to them. With earlier builds and no larger supercell, a blind test missed our pass mark on 15 acceptors, whose depths were 0.20 eV from measured ones on average (75% of the mean depth), and mostly too large. Formation energies were checked only for 8 interstitial 3d metals in Si, and were 0.43 eV (16%) from measured ones on average, and mostly too low.", "formation_energies": "They are VASP's, all lowered by 0.02 eV, which is our DFT code's difference from it on single points at a charge of +1, each with its own elements. That is because VASP's PAW files here are lighter."}, "values": {"host_band_gap_in_HSE06_eV": 1.85, "stable_charges": null, "transition_levels": [{"charges": "+5/+4", "above_valence_band_eV": 0.54, "below_conduction_band_eV": 1.32}, {"charges": "+4/+3", "above_valence_band_eV": null, "below_conduction_band_eV": null}, {"charges": "+3/+2", "above_valence_band_eV": null, "below_conduction_band_eV": null}, {"charges": "+2/+1", "above_valence_band_eV": 0.68, "below_conduction_band_eV": 1.18}, {"charges": "+1/0", "above_valence_band_eV": 0.93, "below_conduction_band_eV": 0.93}, {"charges": "0/-1", "above_valence_band_eV": 1.06, "below_conduction_band_eV": 0.79}], "formation_energy_with_fermi_level_at_valence_band_top_eV": {"+5": -1.53, "+4": -0.99, "+3": null, "+2": 0.26, "+1": 0.94, "0": 1.87, "-1": 2.93}, "formation_energy_with_fermi_level_in_mid_gap_eV": null, "growth_for_these_energies": {"favours_the_defect": "most", "chemical_potentials_from_elements_at_0_K_eV": {"Sb": 0.0, "S": -1.82}, "in_equilibrium_with": ["elemental Sb", "solid Hf₃S₅ (structure from our own calculations)"]}, "unpaired_electrons": {"+5": 0, "+4": 1, "+3": 0, "+2": null, "+1": null, "0": 1, "-1": 0}, "capture_of_a_carrier": {"check_of_the_relaxation_energy": {"method": "r²SCAN+rVV10 in VASP, on its own structures, corrected for each cell's size", "in_the_first_supercell_at_one_k_point_eV": 0.41, "in_108_atoms_with_four_k_points_eV": 0.28, "note": "If the defect's level is nearly degenerate, those four can hide a real Jahn–Teller distortion, and that cell's value may itself be too low."}, "doubt": "In r²SCAN+rVV10 a larger supercell with four k-points makes the relaxation energy 32% lower. If the defect's level is nearly degenerate, those four can hide a real Jahn–Teller distortion, and that cell's value may itself be too low. Neither cell's value is known to be right. This capture's own is the first cell's, so it and the distance, Huang–Rhys factor, barrier and emission that go with it can't be trusted. The zero-phonon line doesn't depend on it.", "charge_before": -1, "captures": "hole", "zero_phonon_line_eV": 1.06, "relaxation_energy_eV": 0.41, "mean_phonon_energy_meV": 24, "huang_rhys_factor": null, "classical_barrier_to_nonradiative_capture_eV": null, "emission_peak_if_radiative_eV": null, "emission_width_at_300_K_eV": null}}, "bader_charges": {"method": "Bader's partition of r²SCAN+rVV10's density in our DFT code, on VASP's structures and spins, in units of e. They are usually much smaller than formal charges.", "by_the_cell's_charge": {"+5": {"guest": 1.38, "atom_that_it_replaces": -1.12, "nearest_neighbours": [{"element": "S", "count": 3, "mean_charge": -1.04, "in_the_perfect_crystal": -1.12}]}, "+4": {"guest": 0.92, "atom_that_it_replaces": -1.12, "nearest_neighbours": [{"element": "S", "count": 2, "mean_charge": -1.04, "in_the_perfect_crystal": -1.12}]}, "+3": {"guest": 0.5, "atom_that_it_replaces": -1.12, "nearest_neighbours": [{"element": "Hf", "count": 1, "mean_charge": 2.14, "in_the_perfect_crystal": 2.25}, {"element": "S", "count": 2, "mean_charge": -1.05, "in_the_perfect_crystal": -1.12}]}, "+2": {"guest": 0.11, "atom_that_it_replaces": -1.12, "nearest_neighbours": [{"element": "Hf", "count": 2, "mean_charge": 2.13, "in_the_perfect_crystal": 2.25}, {"element": "S", "count": 1, "mean_charge": -1.05, "in_the_perfect_crystal": -1.12}]}, "+1": {"guest": -0.24, "atom_that_it_replaces": -1.12, "nearest_neighbours": [{"element": "Hf", "count": 3, "mean_charge": 2.12, "in_the_perfect_crystal": 2.25}, {"element": "S", "count": 5, "mean_charge": -1.12, "in_the_perfect_crystal": -1.12}]}, "0": {"guest": -0.55, "atom_that_it_replaces": -1.12, "nearest_neighbours": [{"element": "Hf", "count": 3, "mean_charge": 2.1, "in_the_perfect_crystal": 2.25}, {"element": "S", "count": 3, "mean_charge": -1.13, "in_the_perfect_crystal": -1.12}]}, "−1": {"guest": -0.86, "atom_that_it_replaces": -1.12, "nearest_neighbours": [{"element": "Hf", "count": 3, "mean_charge": 2.07, "in_the_perfect_crystal": 2.25}, {"element": "S", "count": 3, "mean_charge": -1.13, "in_the_perfect_crystal": -1.12}]}}}, "second_code": {"method": "Our DFT code repeated the stable states in r²SCAN+rVV10 as single points on VASP's structures and spins, with its own PAW files and its own energies of the elements. It then searched each for a lower electronic state, with the spin free and the atoms held. The structures, the band edges, any change in a larger supercell and any hydrogen-like estimate are taken from the first calculation, so those aren't checked.", "levels_above_valence_band": {"(+5/+4)": {"VASP_eV": 0.54, "dft_eV": 0.54, "difference_as_percent_of_the_gap": -0.1}, "(+2/+1)": {"VASP_eV": 0.68, "dft_eV": 0.67, "difference_as_percent_of_the_gap": -0.3}, "(+1/0)": {"VASP_eV": 0.93, "dft_eV": 0.91, "difference_as_percent_of_the_gap": -1.0}, "(0/−1)": {"VASP_eV": 1.06, "dft_eV": 1.04, "difference_as_percent_of_the_gap": -1.3}}, "search_by_charge": {"+5": "It found no state more than 0.05 eV lower.", "+4": "It found no state more than 0.05 eV lower.", "+3": "It found no state more than 0.05 eV lower.", "+2": "It found no state more than 0.05 eV lower.", "+1": "It found no state more than 0.05 eV lower.", "0": "It found no state more than 0.05 eV lower.", "−1": "It found no state more than 0.05 eV lower."}}, "g0w0": {"method": "Our DFT code ran G₀W₀ from r²SCAN, without spin–orbit coupling, on the host's own cell, with a k-mesh of 5×5×3, and on the defect's closed shells, with the supercell's 54 sites and one k-point. A closed shell's quasiparticle gives the level with the atoms held, and our own code corrects that for the cell's size, taking its charge as a point. VASP's energy of the relaxation that follows is added where an electron leaves, and subtracted where one arrives. A level that takes several electrons at once is the mean of its steps. These levels weren't converged in the cell's size or checked against measurements, and a d or f level can depend strongly on the functional from which G₀W₀ starts.", "host's_gap_eV": 2.16, "levels": {"(+5/+4)": {"r²SCAN+rVV10's_level_as_percent_of_HSE06's_gap": 29, "G₀W₀'s_level_above_its_valence_band_eV": 0.68, "as_percent_of_its_gap": 32, "steps": [{"from_charge": 5, "to_charge": 4, "G₀W₀'s_level_with_the_atoms_held_eV": 1.88, "r²SCAN+rVV10's_relaxation_energy_eV": 0.33, "change_in_a_larger_supercell_eV": -0.87}]}, "(0/−1)": {"r²SCAN+rVV10's_level_as_percent_of_HSE06's_gap": 57, "G₀W₀'s_level_above_its_valence_band_eV": 1.26, "as_percent_of_its_gap": 58, "steps": [{"from_charge": -1, "to_charge": 0, "G₀W₀'s_level_with_the_atoms_held_eV": 0.99, "r²SCAN+rVV10's_relaxation_energy_eV": 0.41, "change_in_a_larger_supercell_eV": -0.15}]}}}}, "HSE06": {"method": {"name": "HSE06 supercell at one k-point, with the atoms relaxed from where r²SCAN+rVV10 left them after a search in PBEsol, and corrected for its size, with r²SCAN+rVV10's changes of energy in a larger supercell of 108 atoms at four k-points", "program": "Our DFT code, after the semilocal runs in VASP 6.6.1, with our own scripts for the search, the relaxations and the size correction", "known_error": "As it's run here, 22 levels of single acceptors were 0.12 eV from measured ones on average, or 29% of their mean depth. It gave no value for 2 more, which may be the harder ones. The tests of the method as it's run here weren't blind: the calculation, and our rules for which values count, were refined after results on those cases had been seen, though nothing was fitted to them."}, "values": {"host_band_gap_eV": 1.86, "stable_charges": null, "transition_levels": [{"charges": "+5/+3", "above_valence_band_eV": null, "below_conduction_band_eV": null}, {"charges": "+3/+2", "above_valence_band_eV": null, "below_conduction_band_eV": null}, {"charges": "+2/+1", "above_valence_band_eV": 0.76, "below_conduction_band_eV": 1.1}, {"charges": "+1/0", "above_valence_band_eV": 0.91, "below_conduction_band_eV": 0.96}, {"charges": "0/-1", "above_valence_band_eV": 1.08, "below_conduction_band_eV": 0.78}], "capture_of_a_carrier": {"check_of_the_relaxation_energy": {"method": "r²SCAN+rVV10 in VASP, on its own structures, corrected for each cell's size", "in_the_first_supercell_at_one_k_point_eV": 0.41, "in_108_atoms_with_four_k_points_eV": 0.28, "note": "If the defect's level is nearly degenerate, those four can hide a real Jahn–Teller distortion, and that cell's value may itself be too low."}, "doubt": "In r²SCAN+rVV10 a larger supercell with four k-points makes the relaxation energy 32% lower. If the defect's level is nearly degenerate, those four can hide a real Jahn–Teller distortion, and that cell's value may itself be too low. Neither cell's value is known to be right. This capture's own is the first cell's, so it and the distance, Huang–Rhys factor, barrier and emission that go with it can't be trusted. The zero-phonon line doesn't depend on it.", "charge_before": -1, "captures": "hole", "zero_phonon_line_eV": 1.08, "relaxation_energy_eV": 0.43, "mean_phonon_energy_meV": 25, "huang_rhys_factor": null, "classical_barrier_to_nonradiative_capture_eV": null, "emission_peak_if_radiative_eV": null, "emission_width_at_300_K_eV": null}}}, "DD-RSH-CAM": {"method": {"name": "DD-RSH-CAM supercell at one k-point, with the atoms relaxed from where r²SCAN+rVV10 left them after a search in PBEsol, and corrected for its size, with r²SCAN+rVV10's changes of energy in a larger supercell of 108 atoms at four k-points", "program": "Our DFT code, after the semilocal runs in VASP 6.6.1, with our own scripts for the search, the relaxations and the size correction", "known_error": "As it's run here, 20 levels of single acceptors were 0.53 eV from measured ones on average, or 122% of their mean depth, and mostly too deep. We count that as a miss. It gave no value for 4 more, which may be the harder ones. The tests of the method as it's run here weren't blind: the calculation, and our rules for which values count, were refined after results on those cases had been seen, though nothing was fitted to them."}, "values": {"host_band_gap_eV": 2.07, "stable_charges": null, "transition_levels": [{"charges": "+5/+3", "above_valence_band_eV": null, "below_conduction_band_eV": null}, {"charges": "+3/+1", "above_valence_band_eV": null, "below_conduction_band_eV": null}, {"charges": "+1/0", "above_valence_band_eV": 1.03, "below_conduction_band_eV": 1.03}, {"charges": "0/-1", "above_valence_band_eV": 1.21, "below_conduction_band_eV": 0.86}], "capture_of_a_carrier": {"check_of_the_relaxation_energy": {"method": "r²SCAN+rVV10 in VASP, on its own structures, corrected for each cell's size", "in_the_first_supercell_at_one_k_point_eV": 0.41, "in_108_atoms_with_four_k_points_eV": 0.28, "note": "If the defect's level is nearly degenerate, those four can hide a real Jahn–Teller distortion, and that cell's value may itself be too low."}, "doubt": "In r²SCAN+rVV10 a larger supercell with four k-points makes the relaxation energy 32% lower. If the defect's level is nearly degenerate, those four can hide a real Jahn–Teller distortion, and that cell's value may itself be too low. Neither cell's value is known to be right. This capture's own is the first cell's, so it and the distance, Huang–Rhys factor, barrier and emission that go with it can't be trusted. The zero-phonon line doesn't depend on it.", "charge_before": -1, "captures": "hole", "zero_phonon_line_eV": 1.21, "relaxation_energy_eV": 0.42, "mean_phonon_energy_meV": 25, "huang_rhys_factor": null, "classical_barrier_to_nonradiative_capture_eV": null, "emission_peak_if_radiative_eV": null, "emission_width_at_300_K_eV": null}}}}, "agreement": "This defect has no settled list of stable charges in r²SCAN+rVV10, HSE06 or DD-RSH-CAM, so the functionals aren't compared on those, or on whether it has donor or acceptor levels. Of the levels that can be compared, (+2/+1) differs most: r²SCAN+rVV10 and HSE06 put it 37% and 41% of the way up their gaps, and differ by 4% of the gap. Levels that aren't settled in r²SCAN+rVV10, HSE06 and DD-RSH-CAM are left out of this comparison, and may differ more. These results aren't independent: the hybrids start from r²SCAN+rVV10's structures and spins, or from each other's, and try no other charge, and r²SCAN+rVV10 takes HSE06's band edges.", "explaining_quantities": {"about": "These are for the first supercell, and the charges that came out stable, except those whose energy is only an estimate. Each functional relaxes from the last one's structure, and stops once it's predicted to gain under 8 meV more (16 in r²SCAN, after its first step), so distances may be a few hundredths of an Å off its own minimum, or still the last one's. One k-point can split bonds that should be equal, by as much as 6% for a soft centre in a narrow gap, and so a splitting of that size doesn't show a real distortion. A guest's move off its site may be false too. Orbitals are Kohn–Sham ones at the supercell's one k-point, which misses the band edges, and count from that functional's own valence-band top with no correction for the cell's charge, so they aren't transition levels. The nearest atoms needn't all be bonded.", "host_band_edges_on_r²SCAN+rVV10's_structure_with_the_mean_potentials_aligned": {"r²SCAN+rVV10": {"valence_band_top_eV": 0.0, "conduction_band_bottom_eV": 1.35}, "HSE06": {"valence_band_top_eV": -0.3, "conduction_band_bottom_eV": 1.55}}, "host_static_permittivity_in_r²SCAN_principal_values": [5.4, 35.5, 35.5], "r²SCAN+rVV10": {"moments_and_shares": "within VASP's atomic spheres", "nearest_atoms_of_the_replaced_atom_Å": {"Hf": [2.54, 2.54, 2.54]}, "by_charge": {"+5": {"is_settled": false, "nearest_atoms_Å": {"S": [2.47, 2.47, 2.49]}, "guest_off_its_site_Å": 1.53, "largest_move_of_a_host_atom_Å": 0.36, "the_cell's_moment_μB": 0, "highest_filled_orbital": {"eV": -0.34, "percent_on_the_guest": 1}, "lowest_empty_orbital": {"eV": 1.22, "percent_on_the_guest": 18}}, "+4": {"is_settled": false, "nearest_atoms_Å": {"S": [2.48, 2.49, 3.06]}, "guest_off_its_site_Å": 1.29, "largest_move_of_a_host_atom_Å": 0.33, "the_cell's_moment_μB": 1, "moment_on_the_guest_μB": 0.29, "highest_filled_orbital": {"eV": 0.14, "percent_on_the_guest": 37}, "lowest_empty_orbital": {"eV": 0.96, "percent_on_the_guest": 32}}, "+3": {"is_settled": false, "nearest_atoms_Å": {"S": [2.54, 2.56], "Hf": [3.04]}, "guest_off_its_site_Å": 1.15, "largest_move_of_a_host_atom_Å": 0.31, "the_cell's_moment_μB": 0, "highest_filled_orbital": {"eV": 0.4, "percent_on_the_guest": 37}, "lowest_empty_orbital": {"eV": 1.22, "percent_on_the_guest": 21}}, "+2": {"is_settled": false, "nearest_atoms_Å": {"S": [2.54], "Hf": [2.99, 3.01]}, "guest_off_its_site_Å": 0.9, "largest_move_of_a_host_atom_Å": 0.26, "the_cell's_moment_μB": 1, "moment_on_the_guest_μB": 0.28, "highest_filled_orbital": {"eV": 0.35, "percent_on_the_guest": 34}, "lowest_empty_orbital": {"eV": 0.98, "percent_on_the_guest": 33}}, "+1": {"is_settled": false, "nearest_atoms_Å": {"Hf": [2.95, 2.99, 3.1], "S": [3.13, 3.2, 3.34, 3.55, 3.59, 3.64]}, "guest_off_its_site_Å": 0.57, "largest_move_of_a_host_atom_Å": 0.15, "the_cell's_moment_μB": 2, "moment_on_the_guest_μB": 0.5, "highest_filled_orbital": {"eV": 0.42, "percent_on_the_guest": 33}, "lowest_empty_orbital": {"eV": 0.91, "percent_on_the_guest": 31}}, "0": {"is_settled": false, "nearest_atoms_Å": {"Hf": [2.9, 2.92, 2.95], "S": [3.29, 3.37, 3.38, 3.58, 3.58]}, "guest_off_its_site_Å": 0.47, "largest_move_of_a_host_atom_Å": 0.14, "the_cell's_moment_μB": 1, "moment_on_the_guest_μB": 0.26, "highest_filled_orbital": {"eV": 0.56, "percent_on_the_guest": 29}, "lowest_empty_orbital": {"eV": 1.03, "percent_on_the_guest": 30}}, "-1": {"is_settled": false, "nearest_atoms_Å": {"Hf": [2.79, 2.81, 2.81], "S": [3.35, 3.36, 3.37]}, "guest_off_its_site_Å": 0.44, "largest_move_of_a_host_atom_Å": 0.08, "the_cell's_moment_μB": 0, "highest_filled_orbital": {"eV": 0.79, "percent_on_the_guest": 31}, "lowest_empty_orbital": {"eV": 1.49, "percent_on_the_guest": 0}}}}, "HSE06": {"moments_and_shares": "Hirshfeld's and Voronoi's, in our DFT code", "nearest_atoms_of_the_replaced_atom_Å": {"Hf": [2.54, 2.54, 2.54]}, "by_charge": {"+5": {"is_settled": false, "nearest_atoms_Å": {"S": [2.45, 2.45, 2.47]}, "guest_off_its_site_Å": 1.55, "largest_move_of_a_host_atom_Å": 0.37, "the_cell's_moment_μB": 0, "highest_filled_orbital": {"eV": -0.35, "percent_on_the_guest": 1}, "lowest_empty_orbital": {"eV": 1.77, "percent_on_the_guest": 18}}, "+3": {"is_settled": false, "nearest_atoms_Å": {"S": [2.51, 2.53], "Hf": [3.04]}, "guest_off_its_site_Å": 1.18, "largest_move_of_a_host_atom_Å": 0.32, "the_cell's_moment_μB": 0, "highest_filled_orbital": {"eV": 0.49, "percent_on_the_guest": 44}, "lowest_empty_orbital": {"eV": 1.79, "percent_on_the_guest": 21}}, "+2": {"is_settled": false, "nearest_atoms_Å": {"S": [2.51], "Hf": [3.0, 3.01]}, "guest_off_its_site_Å": 0.91, "largest_move_of_a_host_atom_Å": 0.26, "the_cell's_moment_μB": 1, "moment_on_the_guest_μB": 0.51, "highest_filled_orbital": {"eV": 0.43, "percent_on_the_guest": 41}, "lowest_empty_orbital": {"eV": 1.49, "percent_on_the_guest": 38}}, "+1": {"is_settled": false, "nearest_atoms_Å": {"Hf": [2.95, 2.99, 3.11], "S": [3.13, 3.2, 3.34, 3.55, 3.58, 3.63]}, "guest_off_its_site_Å": 0.56, "largest_move_of_a_host_atom_Å": 0.16, "the_cell's_moment_μB": 2, "moment_on_the_guest_μB": 0.93, "highest_filled_orbital": {"eV": 0.5, "percent_on_the_guest": 40}, "lowest_empty_orbital": {"eV": 1.36, "percent_on_the_guest": 36}}, "0": {"is_settled": false, "nearest_atoms_Å": {"Hf": [2.91, 2.93, 2.96], "S": [3.28, 3.36, 3.37, 3.58, 3.58]}, "guest_off_its_site_Å": 0.47, "largest_move_of_a_host_atom_Å": 0.14, "the_cell's_moment_μB": 1, "moment_on_the_guest_μB": 0.49, "highest_filled_orbital": {"eV": 0.68, "percent_on_the_guest": 36}, "lowest_empty_orbital": {"eV": 1.57, "percent_on_the_guest": 37}}, "-1": {"is_settled": false, "nearest_atoms_Å": {"Hf": [2.8, 2.81, 2.82], "S": [3.35, 3.36, 3.36]}, "guest_off_its_site_Å": 0.43, "largest_move_of_a_host_atom_Å": 0.07, "the_cell's_moment_μB": 0, "highest_filled_orbital": {"eV": 0.91, "percent_on_the_guest": 38}, "lowest_empty_orbital": {"eV": 2.0, "percent_on_the_guest": 0}}}}, "DD-RSH-CAM": {"moments_and_shares": "Hirshfeld's and Voronoi's, in our DFT code", "nearest_atoms_of_the_replaced_atom_Å": {"Hf": [2.54, 2.54, 2.54]}, "by_charge": {"+5": {"is_settled": false, "nearest_atoms_Å": {"S": [2.45, 2.45, 2.46]}, "guest_off_its_site_Å": 1.56, "largest_move_of_a_host_atom_Å": 0.36, "the_cell's_moment_μB": 0, "highest_filled_orbital": {"eV": -0.36, "percent_on_the_guest": 1}, "lowest_empty_orbital": {"eV": 1.98, "percent_on_the_guest": 18}}, "+3": {"is_settled": false, "nearest_atoms_Å": {"S": [2.51, 2.52], "Hf": [3.05]}, "guest_off_its_site_Å": 1.18, "largest_move_of_a_host_atom_Å": 0.32, "the_cell's_moment_μB": 0, "highest_filled_orbital": {"eV": 0.54, "percent_on_the_guest": 44}, "lowest_empty_orbital": {"eV": 2.01, "percent_on_the_guest": 21}}, "+1": {"is_settled": false, "nearest_atoms_Å": {"Hf": [2.96, 3.0, 3.12], "S": [3.11, 3.19, 3.33, 3.54, 3.58, 3.63, 3.69]}, "guest_off_its_site_Å": 0.57, "largest_move_of_a_host_atom_Å": 0.16, "the_cell's_moment_μB": 2, "moment_on_the_guest_μB": 0.92, "highest_filled_orbital": {"eV": 0.56, "percent_on_the_guest": 40}, "lowest_empty_orbital": {"eV": 1.57, "percent_on_the_guest": 36}}, "0": {"is_settled": false, "nearest_atoms_Å": {"Hf": [2.93, 2.94, 2.97], "S": [3.27, 3.34, 3.35, 3.58, 3.58]}, "guest_off_its_site_Å": 0.48, "largest_move_of_a_host_atom_Å": 0.14, "the_cell's_moment_μB": 1, "moment_on_the_guest_μB": 0.49, "highest_filled_orbital": {"eV": 0.72, "percent_on_the_guest": 36}, "lowest_empty_orbital": {"eV": 1.79, "percent_on_the_guest": 37}}, "-1": {"is_settled": false, "nearest_atoms_Å": {"Hf": [2.81, 2.83, 2.83], "S": [3.33, 3.34, 3.35]}, "guest_off_its_site_Å": 0.44, "largest_move_of_a_host_atom_Å": 0.07, "the_cell's_moment_μB": 0, "highest_filled_orbital": {"eV": 0.95, "percent_on_the_guest": 39}, "lowest_empty_orbital": {"eV": 2.21, "percent_on_the_guest": 0}}}}}, "structure": {"host": {"relaxed_in": "r²SCAN+rVV10", "relaxed_by": "our DFT code", "cell": {"a": 3.63, "c": 5.88}, "sites": [["Hf", "1a", 0, 0, 0], ["S", "2d", "1/3", "2/3", 0.2446]], "starting_structure": "a calculated one from the Materials Project"}, "defect_in_r²SCAN+rVV10": {"supercell_vectors_Å": [[10.891, 0.0, 0.0], [5.446, 9.432, 0.0], [0.0, 0.0, 11.76]], "the_16_nearest_atoms_from_the_guest_by_charge_Å": {"+5, not settled": [["S", -1.71, -1.01, 1.47], ["S", 0.03, 1.99, 1.47], ["S", 1.75, -1.0, 1.46], ["S", -3.42, 0.04, -1.53], ["S", -1.64, -3.03, -1.53], ["S", -1.7, 3.03, -1.53], ["Hf", -1.86, 1.07, 3.14], ["Hf", 0.02, -2.18, 3.13], ["Hf", 1.9, 1.08, 3.14], ["S", 1.79, -3.03, -1.54], ["S", 1.86, 3.05, -1.51], ["S", 3.6, 0.05, -1.51], ["Hf", -1.93, 1.18, -3.23], ["Hf", 0.08, -2.31, -3.24], ["Hf", 2.09, 1.18, -3.2], ["S", -3.56, 2.05, 1.52]], "+4, not settled": [["S", -1.7, -0.55, 1.72], ["S", 1.73, -0.54, 1.71], ["S", 0.02, 2.48, 1.79], ["Hf", 0.06, -1.94, -2.75], ["S", -1.76, -2.78, -1.18], ["S", 1.87, -2.78, -1.18], ["S", -3.46, 0.36, -1.23], ["Hf", 0.01, -1.72, 3.38], ["Hf", -1.94, 1.5, -2.9], ["S", 3.6, 0.37, -1.22], ["Hf", 2.08, 1.51, -2.89], ["S", -1.72, 3.37, -1.24], ["S", 1.85, 3.38, -1.23], ["S", 0.02, -3.7, 1.79], ["Hf", -1.82, 1.57, 3.35], ["Hf", 1.84, 1.56, 3.36]], "+3, not settled": [["S", -1.67, -0.39, 1.87], ["S", 1.72, -0.36, 1.86], ["Hf", 0.09, -1.87, -2.39], ["S", 0.04, 2.67, 1.99], ["S", -1.81, -2.81, -0.95], ["Hf", -1.86, 1.55, -2.54], ["S", 1.97, -2.8, -0.94], ["S", -3.46, 0.39, -0.97], ["Hf", 2.09, 1.56, -2.6], ["S", 3.65, 0.41, -0.98], ["Hf", 0.03, -1.54, 3.52], ["S", -1.7, 3.5, -0.98], ["S", 0.04, -3.56, 1.97], ["S", 1.89, 3.47, -1.0], ["S", -1.62, -0.64, -3.74], ["S", 1.8, -0.65, -3.74]], "+2, not settled": [["S", -1.21, -0.69, 2.12], ["Hf", 0.31, -2.02, -2.19], ["Hf", -1.61, 1.3, -2.18], ["S", 2.29, -0.73, 2.27], ["S", 0.51, 2.35, 2.27], ["S", -1.56, -2.96, -0.71], ["S", -3.35, 0.15, -0.7], ["Hf", 2.33, 1.36, -2.32], ["S", 2.15, -2.96, -0.7], ["S", -1.5, 3.37, -0.7], ["S", -1.45, -0.82, -3.53], ["S", 3.88, 0.22, -0.73], ["S", 2.12, 3.28, -0.73], ["S", 2.05, -0.83, -3.51], ["S", 0.29, 2.22, -3.51], ["Hf", 0.54, -1.84, 3.75]], "+1, not settled": [["Hf", 0.08, -2.09, -2.07], ["Hf", -1.84, 1.22, -2.02], ["Hf", 1.97, 1.2, -2.06], ["S", -1.71, -0.89, 2.46], ["S", 1.84, -0.89, 2.46], ["S", 0.07, 2.21, 2.49], ["S", -1.76, -3.04, -0.55], ["S", -3.55, 0.09, -0.52], ["S", 1.91, -3.05, -0.54], ["S", 3.66, 0.1, -0.53], ["S", -1.75, 3.27, -0.53], ["S", 1.88, 3.22, -0.54], ["S", -1.71, -0.92, -3.38], ["S", 1.87, -0.93, -3.4], ["S", 0.06, 2.16, -3.37], ["Hf", 0.07, -1.97, 3.96]], "0, not settled": [["Hf", 0.07, -2.09, -2.01], ["Hf", -1.79, 1.14, -2.01], ["Hf", 1.87, 1.12, -1.99], ["S", -1.72, -0.99, 2.62], ["S", 1.89, -0.99, 2.61], ["S", 0.08, 2.14, 2.62], ["S", -3.55, 0.05, -0.5], ["S", -1.76, -3.08, -0.5], ["S", 1.88, -3.11, -0.5], ["S", 3.65, 0.06, -0.49], ["S", -1.77, 3.21, -0.5], ["S", 1.86, 3.18, -0.49], ["S", -1.76, -0.99, -3.38], ["S", 1.88, -1.0, -3.38], ["S", 0.05, 2.17, -3.38], ["Hf", 0.09, -2.05, 4.05]], "-1, not settled": [["Hf", 1.79, 1.04, -1.87], ["Hf", -1.82, 1.04, -1.87], ["Hf", -0.01, -2.1, -1.87], ["S", 1.79, -1.04, 2.64], ["S", -1.8, -1.04, 2.65], ["S", -0.01, 2.08, 2.65], ["S", 3.66, -0.01, -0.45], ["S", 1.82, 3.17, -0.45], ["S", 1.84, -3.17, -0.44], ["S", -1.83, 3.18, -0.44], ["S", -1.84, -3.17, -0.45], ["S", -3.67, 0.0, -0.45], ["S", 1.82, -1.06, -3.31], ["S", -0.01, 2.11, -3.31], ["S", -1.83, -1.05, -3.31], ["Hf", 3.62, -2.1, -1.87]]}}}, "notes": {"on all the methods": ["Charges from +5 to −1 were calculated, in a supercell of 54 atoms whose images lie 10.9 Å apart. There, at one mean-value k-point, away from Γ, VASP relaxed 100 defect structures with PBEsol, and then, with r²SCAN+rVV10, the best at each charge that the defect held. A relaxation stops, often at its first step in the second functional, once it is predicted to gain under 4 meV more in the first or 8 meV in the second (16 after its first step), and that gain is counted. One that runs out of steps may have up to 50 meV left. The size correction (after Kumagai and Oba) uses a static permittivity of 5 to 36 by axis. Of the structures in PBEsol, 52 began from random distortions, at charges of +5, +4, +3, +2, +1, 0 and −1. Where PBEsol left other forms near the best there, the lowest few were relaxed in r²SCAN+rVV10 too. Last, 14 in PBEsol began from the best structure of a nearby charge. That stage found no clearly lower state that is counted. Since the first supercell's size can decide between close structures, nine more of them, at charges of +5, +4, +3 and +2, were relaxed in r²SCAN+rVV10 in a larger one too. ", "No charge more positive than +5 was calculated, though it may reach one, so a level may be missing, and the formation energy too high.", "At a charge of +5, +4 and +3 the larger supercell changed the energy by far more than is usual, so the two cells may have relaxed to different structures, and the energies and levels there are less sure.", "Only the nearest neighbours are listed, so longer bonds may be left out.", "Every value leaves out spin–orbit coupling, which in r²SCAN+rVV10 hardly changes the host's gap.", "The host was relaxed with its symmetry kept. On a coarser k-mesh that both codes took, VASP's gap with the supercell's PAW files differs from our DFT code's in HSE06 by −0.019 eV (−1.0%), and in DD-RSH-CAM by −0.070 eV (−3.4%). The conduction-band bottom is set by our DFT code's gap, so depths below it from VASP's cells would change by as much against VASP's own.", "DD-RSH-CAM's share of exact exchange comes from the electronic permittivity in r²SCAN, and wasn't made self-consistent. Fitted to the screening in the random-phase approximation on r²SCAN's bands, its inverse range is 1.31 Å⁻¹.", "The search can still miss a lower structure. In 91 settled defects of a random sample, twelve further random starting structures at each charge that they held lowered the least energy at some Fermi level by over 0.1 eV in 11, in r²SCAN's first supercell. The median of those falls was 0.4 eV (17% of the gap), and the largest 1.9 eV. Counting unstable charges too, 27 of 424 states fell by over 0.1 eV. This record's values include no such further random structures.", "To scale any error here, 0.1 eV is 5.4% of this crystal's gap in HSE06. The tests and other runs of ours that the methods' notes cite mostly used earlier builds of the programs."], "on r²SCAN+rVV10": ["Aligned by the mean electrostatic potential, HSE06's valence-band top lies 0.30 eV below r²SCAN+rVV10's, and its conduction-band bottom 0.20 eV above r²SCAN+rVV10's, whose gap is 1.35 eV with the supercell's settings. Unless it is said below, a deep level stays put while those edges move, so its depth changes by that edge's shift.", "With r²SCAN+rVV10, VASP also relaxed the states that are stable or nearly so in a larger supercell, of 108 atoms whose images lie 13.9 Å apart, and corrected them likewise. That changed their energies by +2.18 eV at +5, +1.32 eV at +4, +0.88 eV at +3, +0.46 eV at +2, +0.13 eV at +1, +0.04 eV at 0 and −0.11 eV at −1. In that cell they and the perfect crystal were last relaxed with four k-points in place of one, which by itself changed their energies by up to 0.05 eV. The results include those changes, while the structures and the relaxation that follows a capture are the first cell's. Any other charge takes the change of the nearest one that was repeated. Counting from the valence-band top, the first cell alone gave (+5/0) at 1.11 eV; (0/−1) at 1.21 eV. Not all of that is settled. A still larger cell might move (+5/+4), (+4/+3), (+3/+2), (+2/+1), (0/−1) and the formation energy by up to as much again, either way.", "At a charge of −1, it has 3 Hf at 2.80 Å and 3 S at 3.36 Å, where S had 3 Hf at 2.54 Å, and lies 0.4 Å off the site. At a charge of 0, with one unpaired electron and 43% of the atoms' spin on one Sb, it has 3 Hf at 2.90 to 2.95 Å and 3 S at 3.29 to 3.38 Å, where S had 3 Hf at 2.54 Å, and lies 0.5 Å off the site. At a charge of +1, with two unpaired electrons and 42% of the atoms' spin on one Sb, it has 3 Hf at 2.95 to 3.10 Å and 5 S at 3.13 to 3.59 Å, where S had 3 Hf at 2.54 Å and 2 S at 3.63 Å, and lies 0.6 Å off the site. At a charge of +2, with one unpaired electron and 47% of the atoms' spin on one Sb, it has 1 S at 2.54 Å and 2 Hf at 3.00 Å, where S had 3 Hf at 2.54 Å (of which 1 Hf is now 3.55 Å away), and lies 0.9 Å off the site. At a charge of +3, it has 2 S at 2.55 Å and 1 Hf at 3.04 Å, where S had 3 Hf at 2.54 Å (of which 2 Hf are now 3.51 to 3.68 Å away), and lies 1.2 Å off the site.", "At a charge of −1 the defect can capture a hole from the valence-band top, which frees 1.06 eV. The atoms then move, by 3.3 amu^½ Å in mass-weighted distance, and give 0.41 eV to phonons. Of that relaxation, 0.19 eV is the correction for the cell's size, mostly for the ions' polarisation beyond it. The motion and its forces are only those within the cell. By the forces that set off that motion, the phonons' mean energy is 24 meV. Any error in HSE06's gap passes into these energies. In our tests of an earlier version of this method in GaN, emission peaks were 0.15 to 0.9 eV too low, or 4 to 26% of its gap. In r²SCAN+rVV10 a larger supercell with four k-points makes the relaxation energy 32% lower. If the defect's level is nearly degenerate, those four can hide a real Jahn–Teller distortion, and that cell's value may itself be too low. Neither cell's value is known to be right. This capture's own is the first cell's, so it and the distance, Huang–Rhys factor, barrier and emission that go with it can't be trusted. The zero-phonon line doesn't depend on it.", "At a charge of +5 at least one starting structure didn't settle, or moved atoms too far out for this cell, and is left out. The spin isn't settled, since in the first supercell, with three unpaired electrons the charge of +2 lies only about 0.09 eV higher than with one; and with no unpaired electrons the charge of +1 lies only about 0.10 eV higher than with two. At a charge of +5 the correction for the cell's size is 0.1 eV. It takes the charge as a point, and hasn't been tested here at so high a charge, so what rests on that state is less sure than usual. No sure result came of the search for a distortion that traps an electron at a charge of +3, so a lower state at a charge of +2 may have been missed.", "At a charge of +3 a lower form was found that couldn't be counted, so its energy and levels aren't settled. That charge may be the lowest in mid-gap, so the energy there isn't settled.", "These numbers aren't settled, and are only for information. The charges that came out stable are +5, +4, +3, +2, +1, 0 and −1. With the Fermi level at the valence-band top, the formation energy came out at −0.39 eV at a charge of +3. Counted from the valence-band top, the runs put the level (+4/+3) at 0.60 eV and the level (+3/+2) at 0.66 eV. In mid-gap the formation energy came out at 1.87 eV.", "With the Fermi level less than 0.31 eV above the valence-band top its energy is below zero, so it would form until it had pushed the Fermi level back.", "The charge 0 is stable by only 0.07 eV, which is within this method's error, so it may not be stable at all. Its structure at a charge of +5 and +4 isn't described here, and may differ by bonds that are broken or made.", "The chemical potentials rest on energies at 0 K in r²SCAN+rVV10, by our DFT code, of the elements, the host and any competing phases, each relaxed within its symmetry and searched for lower magnetic states in small cells. Those phases were picked from lists of known and predicted crystals by earlier calculations and learned potentials' estimates, so one may have been missed. Unmeasured cells that seem to be only the host with a little of the guest weren't counted.", "The potentials depend on a compound of which our lists have no measured structure. If it isn't really so stable, the defect would usually cost less."], "on HSE06": ["Our DFT code then relaxed the perfect cell and ten of the defect's structures in HSE06, on the same lattice but without dispersion forces. The perfect cell's atoms moved by up to 0.01 Å, which gained 0.01 eV, and the defect's structures were given the same moves beforehand. The valence-band top and the gap of 1.86 eV are HSE06's by our DFT code for the crystal's own cell, whose atoms were relaxed likewise, but on a k-mesh and with its symmetry kept. That widened the gap by 0.01 eV.", "The study in r²SCAN has these doubts. At a charge of +3 a lower form was found that couldn't be counted, so its energy and levels aren't settled. That charge may be the lowest in mid-gap, so the energy there isn't settled. The hybrid started only from its structures, so a level beside a charge of +3 isn't settled here either.", "At each structure's end our DFT code searched for a lower electronic state, with the net spin free. The atoms were held in that search, so it can miss a state that is lower only once they have moved. For the states that count it found none more than 0.03 eV lower.", "With r²SCAN+rVV10, VASP also relaxed the states that are stable or nearly so in a larger supercell, of 108 atoms whose images lie 13.9 Å apart, and corrected them likewise. That changed their energies by +2.18 eV at +5, +1.32 eV at +4, +0.88 eV at +3, +0.46 eV at +2, +0.13 eV at +1, +0.04 eV at 0 and −0.11 eV at −1. In that cell they and the perfect crystal were last relaxed with four k-points in place of one, which by itself changed their energies by up to 0.05 eV. HSE06 wasn't run in that cell, and its energies at those charges are given the same changes. A still larger cell might move a level by up to as much again, either way. Any other charge takes the change of the nearest one that was repeated.", "As the Fermi level rises through the gap, the defect's charge seems to go from +5 to +3, then +2, then +1, then 0, then −1. (+5/+3) isn't settled, and came out 0.61 eV above the valence-band top and 1.26 eV below the conduction-band bottom. It takes more than one electron at once, but there the charge +4 lies 0.02 eV higher, so near that a negative U isn't shown. (+3/+2) isn't settled, and came out 0.75 eV above the valence-band top and 1.11 eV below the conduction-band bottom. (+2/+1) lies 0.76 eV above the valence-band top and 1.10 eV below the conduction-band bottom. (+1/0) lies 0.91 eV above the valence-band top and 0.96 eV below the conduction-band bottom. (0/−1) lies 1.08 eV above the valence-band top and 0.78 eV below the conduction-band bottom.", "Counting from the valence-band top, the study from r²SCAN+rVV10's energies, in HSE06's gap of 1.85 eV on r²SCAN's structure, has (+5/+4) at 0.54 eV; (+4/+3) at 0.60 eV; (+3/+2) at 0.66 eV; (+2/+1) at 0.68 eV; (+1/0) at 0.93 eV; (0/−1) at 1.06 eV. Not all of that study's levels are settled.", "At a charge of −1, it has 3 Hf at 2.81 Å and 3 S at 3.36 Å, where S had 3 Hf at 2.55 Å, and lies 0.4 Å off the site. At a charge of 0, with one unpaired electron and 48% of the atoms' spin on one Sb, it has 3 Hf at 2.91 to 2.96 Å and 3 S at 3.28 to 3.37 Å, where S had 3 Hf at 2.55 Å, and lies 0.5 Å off the site. At a charge of +1, with two unpaired electrons and 46% of the atoms' spin on one Sb, it has 3 Hf at 2.95 to 3.11 Å and 5 S at 3.13 to 3.58 Å, where S had 3 Hf at 2.55 Å and 2 S at 3.63 Å, and lies 0.6 Å off the site. At a charge of +2, with one unpaired electron and 50% of the atoms' spin on one Sb, it has 1 S at 2.51 Å and 2 Hf at 3.00 Å, where S had 3 Hf at 2.55 Å (of which 1 Hf is now 3.60 Å away), and lies 0.9 Å off the site. At a charge of +3, it has 2 S at 2.52 Å and 1 Hf at 3.04 Å, where S had 3 Hf at 2.55 Å (of which 2 Hf are now 3.55 to 3.73 Å away), and lies 1.2 Å off the site.", "The defect's own relaxation in HSE06 gained 0.02 eV at +5, 0.03 eV at +4, 0.03 eV at +3, 0.02 eV at +2, 0.02 eV at +1, 0.02 eV at 0 and 0.02 eV at −1.", "At a charge of −1 the defect can capture a hole from the valence-band top, which frees 1.08 eV. The atoms then move, by 3.4 amu^½ Å in mass-weighted distance, and give 0.43 eV to phonons. Of that relaxation, 0.20 eV is the correction for the cell's size, mostly for the ions' polarisation beyond it. The motion and its forces are only those within the cell. By the forces that set off that motion, the phonons' mean energy is 25 meV. Any error in HSE06's gap passes into these energies. This hybrid's light, as it's calculated here, wasn't checked against measurement. In r²SCAN+rVV10 a larger supercell with four k-points makes the relaxation energy 32% lower. If the defect's level is nearly degenerate, those four can hide a real Jahn–Teller distortion, and that cell's value may itself be too low. Neither cell's value is known to be right. This capture's own is the first cell's, so it and the distance, Huang–Rhys factor, barrier and emission that go with it can't be trusted. The zero-phonon line doesn't depend on it.", "At a charge of +5 at least one starting structure didn't settle, or moved atoms too far out for this cell, and is left out. At a charge of +5 the correction for the cell's size is −0.3 eV. It takes the charge as a point, and hasn't been tested here at so high a charge, so what rests on that state is less sure than usual. No sure result came of the search for a distortion that traps an electron at a charge of +3, so a lower state at a charge of +2 may have been missed.", "The charges +1 and 0 are stable by 0.09 eV at most, which is within this method's error, so they may not all be stable."], "on DD-RSH-CAM": ["Our DFT code then relaxed the perfect cell and ten of the defect's structures in DD-RSH-CAM, on the same lattice but without dispersion forces. The perfect cell's atoms moved by up to 0.01 Å, which gained 0.02 eV, and the defect's structures were given the same moves beforehand. The valence-band top and the gap of 2.07 eV are DD-RSH-CAM's by our DFT code for the crystal's own cell, whose atoms were relaxed likewise, but on a k-mesh and with its symmetry kept. That hardly changed the gap. DD-RSH-CAM's share of exact exchange falls from 100% at short range to 13% at long range, which is the inverse of the crystal's electronic permittivity, and is half way between at 0.4 Å. Where a band edge is made of d levels whose shell isn't full, DD-RSH-CAM's gap can be far too wide: by 1 to 3 eV in the monoxides from MnO to NiO (Liu et al., 2020, J. Phys.: Condens. Matter 32, 015502). In our tests it is 0.7 eV too wide in TiO₂, whose shell is empty, and in LiCoO₂, whose cobalt has no moment, it is 6.5 eV where HSE06 gives 4.2.", "The study in r²SCAN has these doubts. At a charge of +3 a lower form was found that couldn't be counted, so its energy and levels aren't settled. That charge may be the lowest in mid-gap, so the energy there isn't settled. The hybrid started only from its structures, so a level beside a charge of +3 isn't settled here either.", "At each structure's end our DFT code searched for a lower electronic state, with the net spin free. The atoms were held in that search, so it can miss a state that is lower only once they have moved. For the states that count it found none more than 0.03 eV lower.", "With r²SCAN+rVV10, VASP also relaxed the states that are stable or nearly so in a larger supercell, of 108 atoms whose images lie 13.9 Å apart, and corrected them likewise. That changed their energies by +2.18 eV at +5, +1.32 eV at +4, +0.88 eV at +3, +0.46 eV at +2, +0.13 eV at +1, +0.04 eV at 0 and −0.11 eV at −1. In that cell they and the perfect crystal were last relaxed with four k-points in place of one, which by itself changed their energies by up to 0.05 eV. DD-RSH-CAM wasn't run in that cell, and its energies at those charges are given the same changes. A still larger cell might move a level by up to as much again, either way. Any other charge takes the change of the nearest one that was repeated.", "As the Fermi level rises through the gap, the defect's charge seems to go from +5 to +3, then +1, then 0, then −1. (+5/+3) isn't settled, and came out 0.73 eV above the valence-band top and 1.34 eV below the conduction-band bottom. It takes more than one electron at once, but there the charge +4 lies 0.02 eV higher, so near that a negative U isn't shown. (+3/+1) isn't settled, and came out 0.88 eV above the valence-band top and 1.18 eV below the conduction-band bottom. It takes more than one electron at once, but there the charge +2 lies 0.00 eV higher, so near that a negative U isn't shown. (+1/0) lies 1.03 eV above the valence-band top and 1.03 eV below the conduction-band bottom. (0/−1) lies 1.21 eV above the valence-band top and 0.86 eV below the conduction-band bottom.", "Counting from the valence-band top, the study from r²SCAN+rVV10's energies, in HSE06's gap of 1.9 eV, has (+5/+4) at 0.54 eV; (+4/+3) at 0.60 eV; (+3/+2) at 0.66 eV; (+2/+1) at 0.68 eV; (+1/0) at 0.93 eV; (0/−1) at 1.06 eV. That puts (+5/+4) 1.32 eV, (+4/+3) 1.25 eV, (+3/+2) 1.20 eV, (+2/+1) 1.18 eV, (+1/0) 0.93 eV and (0/−1) 0.79 eV below HSE06's conduction-band bottom. Not all of that study's levels are settled.", "At a charge of −1, it has 3 Hf at 2.82 Å and 3 S at 3.34 Å, where S had 3 Hf at 2.55 Å, and lies 0.4 Å off the site. At a charge of 0, with one unpaired electron and 48% of the atoms' spin on one Sb, it has 3 Hf at 2.93 to 2.97 Å and 3 S at 3.27 to 3.35 Å, where S had 3 Hf at 2.55 Å, and lies 0.5 Å off the site. At a charge of +1, with two unpaired electrons and 46% of the atoms' spin on one Sb, it has 3 Hf at 2.96 to 3.12 Å and 5 S at 3.11 to 3.58 Å, where S had 3 Hf at 2.55 Å and 2 S at 3.63 Å, and lies 0.6 Å off the site. At a charge of +3, it has 2 S at 2.51 Å and 1 Hf at 3.05 Å, where S had 3 Hf at 2.55 Å (of which 2 Hf are now 3.56 to 3.74 Å away), and lies 1.2 Å off the site. At a charge of +5, it has 3 S at 2.45 Å, where S had 3 Hf at 2.55 Å (of which 3 Hf are now 3.98 to 4.03 Å away), and lies 1.6 Å off the site.", "The defect's own relaxation in DD-RSH-CAM gained 0.02 eV at +5, 0.02 eV at +4, 0.02 eV at +3, 0.02 eV at +2, 0.01 eV at +1, 0.01 eV at 0 and 0.01 eV at −1.", "At a charge of −1 the defect can capture a hole from the valence-band top, which frees 1.21 eV. The atoms then move, by 3.4 amu^½ Å in mass-weighted distance, and give 0.42 eV to phonons. Of that relaxation, 0.20 eV is the correction for the cell's size, mostly for the ions' polarisation beyond it. The motion and its forces are only those within the cell. By the forces that set off that motion, the phonons' mean energy is 25 meV. Any error in DD-RSH-CAM's gap passes into these energies. This hybrid's light, as it's calculated here, wasn't checked against measurement. In r²SCAN+rVV10 a larger supercell with four k-points makes the relaxation energy 32% lower. If the defect's level is nearly degenerate, those four can hide a real Jahn–Teller distortion, and that cell's value may itself be too low. Neither cell's value is known to be right. This capture's own is the first cell's, so it and the distance, Huang–Rhys factor, barrier and emission that go with it can't be trusted. The zero-phonon line doesn't depend on it.", "At a charge of +5 at least one starting structure didn't settle, or moved atoms too far out for this cell, and is left out. At a charge of +5 the correction for the cell's size is −0.2 eV. It takes the charge as a point, and hasn't been tested here at so high a charge, so what rests on that state is less sure than usual. No sure result came of the search for a distortion that traps an electron at a charge of +3, so a lower state at a charge of +2 may have been missed.", "The charge 0 is stable by only 0.09 eV, which is within this method's error, so it may not be stable at all."]}, "run_times": ["HSE06 single point, with a search for lower states, in our DFT code, 2 runs (54 atoms): 207 to 1,786 s each on 8 vCPUs (AMD EPYC, Intel Xeon).", "HSE06 relaxation, with a search for lower states, in our DFT code, 12 runs (54 atoms): 173 to 1,727 s each on 8 vCPUs (AMD EPYC, Intel Xeon).", "HSE06 band edges of the host in our DFT code (3 atoms): 7 s on 16 vCPUs (AMD EPYC).", "HSE06 relaxation of the host's own cell in our DFT code (3 atoms): 13 s on 8 vCPUs (Intel Xeon).", "HSE06 band edges of the host in our DFT code (3 atoms): 11 s on 8 vCPUs (AMD EPYC).", "DD-RSH-CAM single point, with a search for lower states, in our DFT code, 2 runs (54 atoms): 289 to 1,226 s each on 8 vCPUs (AMD EPYC, Intel Xeon).", "DD-RSH-CAM relaxation, with a search for lower states, in our DFT code, 11 runs (54 atoms): 166 to 3,611 s each on 8 vCPUs (AMD EPYC, Intel Xeon).", "DD-RSH-CAM band edges of the host in our DFT code (3 atoms): 7 s on 16 vCPUs (AMD EPYC).", "DD-RSH-CAM relaxation of the host's own cell in our DFT code (3 atoms): 11 s on 8 vCPUs (AMD EPYC).", "DD-RSH-CAM band edges of the host in our DFT code (3 atoms): 16 s on 8 vCPUs (Intel Xeon).", "HSE06 single point of a reference in our DFT code, 2 runs (2 to 32 atoms): 18 to 44 s each on 8 vCPUs (AMD EPYC).", "r²SCAN+rVV10 single point, with a search for lower states, in our DFT code, 8 runs (54 atoms): 52 to 319 s each on 8 vCPUs (AMD EPYC, Intel Xeon).", "r²SCAN+rVV10 single point of a reference in our DFT code, 2 runs (2 to 32 atoms): 5 to 6 s each on 8 vCPUs (AMD EPYC, Intel Xeon).", "G₀W₀ of the host in our DFT code (3 atoms): 8 s on 16 vCPUs (AMD EPYC).", "G₀W₀ of a doped supercell in our DFT code, 3 runs (54 atoms): 170 to 246 s each on 16 vCPUs (Intel Xeon)."]}